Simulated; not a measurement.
{"formula": "AgAuBr2F3", "space_group": "P-1", "property": "relaxed structure and formation energy", "method": {"name": "r²SCAN", "program": "our DFT code", "known_error": "On oxides and halides in our tests, it missed measured formation enthalpies by 0.07 eV per atom and volumes by 1% on average. Its competing phases and elements may have used any of our builds. Put on one zero, their energies agreed within 0.13 meV per atom in nine of ten, but about one magnetic run in fifty ended in another state."}, "notes": ["The values with spin–orbit coupling rest on a further run, with no atom moved and the spins started along c. All the others leave it out. In our tests on six compounds, our DFT code and VASP differed by 0.01 eV per atom on average in the coupling's effect on the formation energy.", "The hull is built from a list of measured and predicted phases of these elements, in the same method. Most of those were relaxed by a learned potential and then loosely by DFT, which in a few left the potential's cell as it was.", "In our tests the cohesive energies of 22 transition metals missed by 0.4 eV per atom on average, and a compound carries its elements' errors in proportion.", "A label such as F1 counts that element's sites, in the structure's order.", "The formation energy is relative to fcc Ag, fcc Au, solid Br₂ and F₂ molecules.", "Our list of phases has no other structure of this formula, so none was compared.", "Its gap is called direct or indirect in the zone of the magnetic cell, which is twice as large as the crystal's primitive cell and folds its bands.", "r²SCAN can choose the wrong magnetic order, or give one to a crystal that really has none."], "caution": "Some of these results are doubtful; see the notes after them.", "structure": {"cell": {"a": 4.19, "b": 6.341, "c": 5.897, "alpha": 87.77, "beta": 75.61, "gamma": 84.41}, "sites": [["Ag", "1a", 0, 0, 0], ["Au", "1g", 0, 0.5, 0.5], ["Br", "2i", 0.2693, 0.7862, 0.6204], ["F", "1d", 0.5, 0, 0], ["F", "2i", -0.0246, 0.6617, 0.2172]], "relaxed_in": "r²SCAN", "before_relaxation": {"source": "a calculated one, made by putting other elements into a structure from the Materials Project or the Crystallography Open Database and relaxing it with the learned potential PET-OMat", "space_group": "P-1", "cell": {"a": 4.265, "b": 6.09, "c": 6.3, "alpha": 89.03, "beta": 81.65, "gamma": 81.35}, "sites": [["Ag", "1a", 0, 0, 0], ["Au", "1g", 0, 0.5, 0.5], ["Br", "2i", 0.2716, 0.7761, 0.6512], ["F", "1d", 0.5, 0, 0], ["F", "2i", 0.0342, 0.6588, 0.225]]}}, "values": {"formation_energy_eV_per_atom": -0.849, "energy_above_hull_meV_per_atom": 50, "cohesive_energy_eV_per_atom": 2.5, "band_gap_eV": 0.28, "gap_is_direct": false, "least_direct_gap_eV": 0.37, "density_g_per_cm3": 5.74, "volume_Å3_per_atom": 21.58, "magnetic_order": "antiferromagnetic", "kind_of_order_is_decided_in_this_method": true, "net_moment_μB_per_formula_unit": 0.0, "formation_energy_with_spin_orbit_eV_per_atom": -0.86, "band_gap_with_spin_orbit_eV": 0.24, "dimensions_of_bonding": 3, "is_polar": false, "nearest_neighbours_Å": {"Au–F": 1.94, "Ag–F": 2.1, "Au–Br": 2.44}, "neighbours": {"Ag": "4 F (2 at 2.10 and 2 at 2.45 Å, the nearest two 180° apart) and 2 Br at 2.61 Å [AgF₄Br₂ octahedron, uneven bonds, angles 80 to 100°]", "Au": "2 F at 1.94 Å (180° apart) and 4 Br (2 at 2.44 and 2 at 3.33 Å) [AuF₂Br₂ square]", "Br": "2 Au at 2.44 and 3.33 Å and 1 Ag at 2.61 Å", "F1": "2 Ag at 2.10 Å (180° apart)", "F2": "1 Au at 1.94 Å and 1 Ag at 2.45 Å (Au–F–Ag 150°)"}, "lowest_mixture_of_other_formulas": [{"formula": "AgAuF4", "space_group": "I4/mcm", "share_of_atoms": 0.643, "formation_energy_eV_per_atom": -1.29, "structure_is_from": "the Materials Project"}, {"formula": "AgAuBr4", "space_group": "C2/c", "share_of_atoms": 0.214, "formation_energy_eV_per_atom": -0.325, "structure_is_by_analogy": true}, {"formula": "Br2", "share_of_atoms": 0.143}], "energy_above_that_mixture_meV_per_atom": 50}, "notes_on_the_results": {"notes": ["DFT reaches this structure both by itself and after a learned potential has taken the relaxation's first steps. No distortion of lower symmetry was looked for, except any that an order of spins or orbitals brings, so the crystal may be unstable against one.", "Through its 2 Br and 4 F, Ag shares corners with 2 Ag (Ag–F–Ag 180°) and 6 Au. Through its 4 Br and 2 F, Au shares edges with 2 Au, and corners with 6 Ag.", "Spin–orbit coupling changes the gap by at most a third, and on average narrows the direct gaps by under a third of the least one, so the bands are taken not to be inverted by it.", "In r²SCAN, a gap as narrow as this crystal's is often half the real one, or less."]}, "run_times": {"relaxation_and_ground_state": ["Our DFT code, r²SCAN single point, 10 runs (7 atoms): from 14 s (144 k-points, light settings) to 25 s (126 k-points, spin-polarised, light settings) on 4 vCPUs (Intel Xeon), summing to 3.4 min.", "Our DFT code, r²SCAN single point, 12 runs: from 8 s (14 atoms, 70 k-points, spin-polarised, light settings) to 26 s (14 atoms, 336 k-points, spin-polarised) on 16 vCPUs, summing to 2.8 min.", "Our DFT code, r²SCAN relaxation, 5 runs: from 8 s (7 atoms, 112 k-points, 2 steps) to 37 s (14 atoms, 80 k-points, spin-polarised, 11 steps) on 16 vCPUs, summing to 1.9 min.", "Our DFT code, r²SCAN single point with band energies, 4 runs (14 atoms, spin-polarised): from 18 s (40 k-points, bands at 15 k-points) to 62 s (336 k-points, bands at 259 k-points) on 16 vCPUs (Intel Xeon), summing to 2.8 min.", "Our DFT code, r²SCAN+SOC single point with band energies, 2 runs (14 atoms, 40 k-points): 37 s (bands at 15 k-points) and 42 s (with a search for the band edges over many further k-points) on 16 vCPUs (Intel Xeon).", "Together these used 2.6 vCPU-hours."]}}